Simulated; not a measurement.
{"formula": "YMnW2O8", "space_group": "P1", "property": "band gap", "method": {"name": "HSE06, without phonons or spin–orbit coupling", "program": "dft", "known_error": "In our tests on 44 magnetic insulators of 3d metals, HSE06 missed the measured gap, mostly an edge of absorption, by 0.7 eV on average, and was usually too wide."}, "notes": ["Whether the gap is direct is judged in the zone of the magnetic cell, which is twice as large as the crystal's primitive cell and folds its bands.", "Spin–orbit coupling, which is left out, may change this gap.", "An atomic sphere holds only a third to three quarters of a 4d or 5d ion's spin.", "The remaining notes are on the crystal's structure and ground state.", "The gap in r²SCAN+U may be too narrow, but a U on Mo or W can also open a gap in a crystal that is really a metal.", "The magnetic orders were compared without spin–orbit coupling, which is strong on W, and can change which is lowest.", "r²SCAN+U can choose the wrong magnetic order, or give one to a crystal that really has none."], "caution": "Some of these results are doubtful; see the notes after them.", "values": {"band_gap_eV": 1.7, "gap_type": "indirect", "least_direct_gap_eV": 1.75, "band_gap_with_spin_orbit_eV": null, "sizes_of_the_largest_moments_within_atomic_spheres_μB": {"Mn": 4.09, "W": 0.33}}, "structure": {"cell": {"a": 5.148, "b": 5.76, "c": 6.102, "alpha": 67.38, "beta": 65.44, "gamma": 87.18}, "sites": [["Y", "1a", 0, 0, 0], ["Mn", "1a", 0.5315, 0.6026, 0.9559], ["W", "1a", 0.2517, 0.6356, 0.5302], ["W", "1a", 0.784, 0.2951, 0.5034], ["O", "1a", 0.18, 0.4208, 0.3323], ["O", "1a", 0.2509, 0.904, 0.2599], ["O", "1a", 0.2579, 0.7501, 0.7867], ["O", "1a", 0.3818, 0.2985, 0.7214], ["O", "1a", 0.696, 0.6463, 0.3257], ["O", "1a", 0.7601, 0.1862, 0.2796], ["O", "1a", 0.7714, -0.0145, 0.759], ["O", "1a", 0.8632, 0.4446, 0.7592]], "relaxed_in": "r²SCAN+U (U = 1.7 eV on Mn and 3 eV on W)", "starting_structure": "a calculated one from the Alexandria database"}, "ground_state": {"method": "r²SCAN+U", "program": "dft", "energy_above_hull_meV_per_atom": 70, "band_gap_eV": 1.85, "band_gap_with_spin_orbit_eV": 1.76, "magnetic_order": "antiferromagnetic", "kind_of_order_is_decided_in_this_method": false}, "notes_on_the_results": {"notes": ["HSE06 can hold up moments and open a false gap in a compound of a 4d or 5d metal that is really a metal, as many ruthenates and molybdates are.", "HSE06 with spin–orbit coupling isn't set up here for magnets. The change that the coupling makes in r²SCAN+U would leave a gap of 1.60 eV, but what it does to this partly filled shell there needn't hold in HSE06.", "The remaining notes are on the crystal's structure and ground state.", "The magnetic order is undecided, since the lowest states are too close to rank with confidence.", "The gap depends on the order: in r²SCAN+U and on the same k-points, another state, with a net moment of 4.0 μB per formula unit, has a gap that is 0.06 eV narrower."]}, "run_times": {"this_property": ["HSE06 single point with band energies, 2 runs (24 atoms, 24 k-points, bands at 7 k-points, spin-polarised): 77 to 78 s each on 16 vCPUs (AMD EPYC).", "PBEsol+U single point, 2 runs (24 atoms, 12 k-points, spin-polarised): 12 to 14 s each on 4 vCPUs (AMD EPYC).", "PBEsol+U search for the lowest filling of the orbitals (24 atoms, 12 k-points, spin-polarised, light settings): 90 s on 4 vCPUs (AMD EPYC).", "Together these used 49 vCPU-minutes."]}}